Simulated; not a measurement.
{"formula": "BaPdTe", "space_group": "P-6m2", "property": "refractive index and optical absorption", "method": {"name": "r²SCAN+rVV10 by independent particles, moved to HSE06's gap, without excitons, local fields, phonons or spin–orbit coupling", "program": "dft", "known_error": "In our tests on 54 crystals with direct gaps over 1.2 eV, it missed the refractive index measured below the gap by 3% on average, while Abbe numbers were about a quarter too high, and absorption near the edge was often only half the measured."}, "notes": ["The onsets share the error of HSE06's gap. In our tests on nine compounds of Pd, Pt or Ir without moments, none an oxide, fluoride or chloride, HSE06 missed the measured gap by 0.3 eV on average, either way.", "Coordinates of k are in the reciprocal axes of the conventional cell.", "The remaining notes are on the crystal's structure and ground state.", "Without spin–orbit coupling, a narrow gap in r²SCAN+rVV10 of a compound of Sb, Te, Hg or Tl can be too wide as well as too narrow."], "caution": "Some of these results are doubtful; see the notes after them.", "values": {"refractive_index_at_long_wavelengths": 3.19, "electronic_permittivity": 10.1, "refractive_index_at_589_nm": 3.74, "refractive_index_at_589_nm_by_polarisation": {"across c": 3.95, "along c": 3.3}, "birefringence_at_long_wavelengths": 0.554, "birefringence_at_589_nm": 0.647, "abbe_number": null, "onset_of_direct_absorption_at_1_per_μm_eV": 0.81, "onset_above_band_gap_eV": 0.2, "onset_of_direct_absorption_at_10_per_μm_eV": 2.1, "direct_absorption_at_589_nm_per_μm": 10, "efficiency_of_an_ideal_solar_cell_0.5_μm_thick_by_direct_absorption_percent": 15.7}, "structure": {"cell": {"a": 4.702, "c": 13.558}, "sites": [["Ba", "1a", 0, 0, 0], ["Ba", "2g", 0, 0, 0.3336], ["Pd", "1d", "1/3", "2/3", 0.5], ["Pd", "2i", "2/3", "1/3", 0.165], ["Te", "1f", "2/3", "1/3", 0.5], ["Te", "2h", "1/3", "2/3", 0.1684]], "relaxed_in": "r²SCAN+rVV10", "starting_structure": "a calculated one from the Alexandria database"}, "ground_state": {"method": "r²SCAN+rVV10", "program": "dft", "energy_above_hull_meV_per_atom": 50, "magnetic_order": "none"}, "notes_on_the_results": {"notes": ["Every transition is moved up by 0.46 eV, which makes the least direct gap 0.79 eV, as in HSE06. The band gap in HSE06 is 0.61 eV, and without phonons nothing is absorbed between the two.", "The transition across r²SCAN+rVV10's least direct gap, at a point near k = (0, 0, 0.25), is weak: its Kane energy 2|p|²/m is 0.75 eV, as a mean over polarisations (1.1 across c and 0.00 along c). That is summed over the 2 transitions within about 0.03 eV of the lowest. The first transition at that point whose mean Kane energy is 1 eV or more lies 0.30 eV higher.", "Some polarisation reaches 1 per μm at 0.80 eV, and at 2.30 eV all of them do, a spread of 1.51 eV. By axis, it is first reached at 0.80 eV across c and 2.30 eV along c.", "Up to 8 eV, the mean ε₂, smoothed by 0.1 eV, has peaks of 15 at 2.9 eV, 6.7 at 5.3 eV and 7.9 at 7.1 eV.", "Light of 589 nm lies above the direct gap, so the index there is the real part of a complex one, which we haven't tested and which can change fast with the wavelength. The mean index rises by 0.5633 from 656 to 486 nm, for an Abbe number of 4.9, which doesn't count, since the crystal absorbs at or near those wavelengths.", "Sunlight (AM1.5G) offers 62.0 mA/cm² above the band gap of 0.61 eV, of which a film 500 nm thick on a mirror, with no reflection at its front, absorbs 51.3 by direct transitions. With only the radiative loss of a perfect absorber with that gap, a film's efficiency would be 15.7%. That is as uncertain as the absorption near the edge.", "The shift exceeds the gap that it corrects, so the strength of the absorption near the edge is uncertain. If p, d or f levels of Te form a band edge, spin–orbit coupling mixes them, which can brighten a weak or forbidden transition, though not one that parity forbids, and can shrink the spread between polarisations.", "Spin–orbit coupling, which is left out, narrows the least direct gap by 0.09 eV, and may move the onsets by as much."]}, "run_times": {"this_property": ["HSE06 single point with band energies, 2 runs (9 atoms, 72 k-points): 25 s (bands at 1 k-point) and 67 s (bands at 5 k-points) on 16 vCPUs (Intel Xeon).", "HSE06 single point (9 atoms, 72 k-points): 42 s on 16 vCPUs (Intel Xeon).", "r²SCAN+rVV10 single point with independent-particle optics (9 atoms, 192 k-points, 143 bands, k·p interpolation between the k-points): 99 s on 4 vCPUs (Intel Xeon).", "r²SCAN+rVV10 single point with independent-particle optics (9 atoms, 192 k-points, 1 k-point for the optics, 43 empty bands): 52 s on 4 vCPUs (Intel Xeon).", "Together these used 46 vCPU-minutes."]}}